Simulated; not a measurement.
{"material": "amorphous SiO₂/largely crystalline HfO₂ with an oxide layer of 75% Tm and 25% In", "family": "dipole layers between amorphous silica and largely crystalline hafnia", "design": {"dopant": "Tm", "codopant": "In", "share": 25}, "added_cations_1e14_per_cm2": {"In": 1.81, "Tm": 5.44}, "method": "Learned potentials made this structure. NEP89 quenched the two films, and PET-MAD relaxed them, and then, with every mass set to 25 u, melted the middle of the stack at 5000 K, held it at 3200 K for 4.5 ps, cooled it to 1400 K in 9 ps and then to 100 K, and relaxed it. r²SCAN in our DFT code at 500 eV (PAW, Γ point, dipole correction) then relaxed it for up to 12 steps, towards 0.12 eV/Å. Atoms tagged 0 stayed where the potentials put them, and those tagged 2 moved as one body. The undoped stacks' and crystalline oxides' values were calculated beforehand in our DFT code, with the same PAW files. A threshold shift is the vacuum step of a blank, which is the same stack with a layer of HfO₂, less this stack's. The learned potential is poor for open 4f shells, so it melted Lu in place of Tm, and only the DFT relaxation tells the two apart. There Tm is trivalent, with its 4f electrons held in the core, so their levels are left out of the gap.", "check_against_measurements": "This method missed its check: for six elements, differences between mean shifts were 0.32 V off, where 0.25 was allowed and predicting no change gives 0.44. That supports a large change's direction, and not its size. The other quantities are unchecked. No measured shift was compared for In. No measured shift was compared for Tm.", "limits": "There is no silicon channel, gate metal or fixed charge, and the layer was put at the interface by hand. The potentials have no explicit long-range electrostatics. PET-MAD's energies favour large dipoles more than r²SCAN's do, so it probably exaggerates differences between layers. The slab's free faces can set its gap. The melt's height is fixed by an assumed volume for each oxide, which the added thickness mostly repeats.", "note": "This is one small glass. Its step scatters from glass to glass by 0.6 to 1.2 V, depending on the layer, so only the mean of many is a prediction. A state's shares are as our DFT code divides it among the atoms, and another division would give other shares.", "caution": "Some of these results are doubtful; see the notes after them.", "zero_of_the_shifts": "The blank only adds HfO₂ to HfO₂, which should shift nothing, yet its vacuum step lies 0.26 ± 0.05 V from that of the stack with no layer, for an unknown cause. So the zero of these shifts is unsure by about that much, and those from the blank were mostly more negative than the measured ones. This layer's mean shift is negative from the blank and positive from the stack with no layer, so the calculation doesn't show which way it moves a threshold.", "threshold_shift_of_all_cells_V": {"mean": -0.171, "standard_error": 0.075, "cells": 128, "mean_from_the_stack_with_no_layer": 0.094}, "r2SCAN": {"vacuum_step_hafnia_less_silica_eV": -0.692, "slab_gap_eV": 3.577, "highest_filled_state_shares": {"Si": 0.0, "O": 0.96, "Hf": 0.04, "In": 0.0, "Tm": 0.0}, "lowest_empty_state_shares": {"Si": 0.04, "O": 0.56, "Hf": 0.02, "In": 0.33, "Tm": 0.06}, "threshold_shift_V": -0.159, "largest_force_left_eV_per_angstrom": 0.08, "dopants": {"In": {"effective_coordination_number": 4.04, "oxygen_bond_angstrom": 2.088, "share_of_its_oxygens_on_Si": 0.33, "share_of_its_oxygens_on_Hf": 0.33}, "Tm": {"effective_coordination_number": 5.25, "oxygen_bond_angstrom": 2.208, "share_of_its_oxygens_on_Si": 0.68, "share_of_its_oxygens_on_Hf": 0.32}}, "Si_O_Si_bridges": 39, "oxygens_on_one_Si": 18, "O_O_bonds": 0}, "structure_from_the_learned_potentials": {"cell_angstrom": [10.5, 10.5, 29.0], "elements": "Si O Si O O O O O O Si O O O O Si Si O Si O Si O O O O Si O Si Si O O Si O O Si Si Si O O O Si O Si O O O Si Si Si Si O O O O O O O O O O O Si Si O O Si O O Si O O O O O O O Hf Hf O O Hf O O O Hf O O Hf O Hf O O Hf O Hf O O Hf Hf O O Hf O O Hf O O O O Hf Hf Hf O O O O O Hf O Hf O O O O O O O O Hf Hf O O O Hf Hf Hf O O O O O O Hf Hf O O O In Tm O Tm O Tm Tm O O In O Tm O O Tm O O O", "tags": "00010100001101010001111001111001111101100101001000011001000111011110001111212111112121212121211111221211212122221112212222211211122122121222122211111111111111111111", "positions_angstrom": [[9.522, 5.212, 6.398], [1.116, 10.161, 7.609], [8.882, 2.516, 6.392], [0.728, 1.875, 9.495], [2.77, 6.05, 5.566], [7.913, 3.005, 12.74], [8.828, 3.955, 5.614], [6.67, 3.954, 8.964], [2.35, 8.626, 5.684], [1.227, 9.735, 6.019], [8.12, 9.104, 15.484], [3.69, 10.076, 14.382], [7.623, 1.512, 6.124], [2.587, 9.008, 11.795], [9.323, 7.994, 6.338], [3.26, 4.482, 9.142], [2.025, 3.406, 5.303], [4.542, 7.228, 8.849], [2.175, 1.933, 7.354], [3.464, 9.624, 10.587], [8.409, 1.219, 10.637], [9.447, 4.051, 9.981], [0.556, 3.53, 11.824], [5.944, 7.46, 8.03], [6.15, 8.318, 6.65], [4.636, 10.392, 11.493], [9.575, 5.76, 14.973], [9.965, 7.889, 9.509], [2.748, 0.179, 9.554], [8.635, 5.38, 7.766], [1.447, 2.0, 5.897], [8.43, 5.238, 16.065], [6.085, 2.341, 10.898], [10.369, 2.352, 16.442], [4.572, 5.48, 14.966], [0.511, 3.344, 10.218], [1.71, 0.561, 5.176], [4.166, 3.169, 9.456], [4.335, 8.431, 9.912], [3.375, 7.465, 6.134], [9.518, 6.581, 5.556], [7.402, 1.879, 11.748], [7.717, 8.217, 6.23], [4.186, 5.787, 9.541], [3.365, 7.484, 7.76], [2.111, 4.739, 6.28], [1.107, 8.235, 11.859], [8.258, 4.146, 8.741], [6.875, 0.624, 7.291], [3.033, 4.495, 7.575], [9.944, 7.774, 7.844], [6.88, 9.64, 10.373], [6.039, 5.351, 14.191], [5.924, 9.937, 6.743], [8.842, 2.826, 7.989], [9.445, 9.38, 9.941], [4.935, 7.755, 5.679], [0.576, 4.932, 6.778], [10.242, 9.147, 5.65], [0.944, 8.07, 10.197], [8.217, 10.336, 9.761], [5.701, 2.704, 9.374], [5.98, 1.523, 8.283], [9.194, 6.745, 10.327], [6.134, 9.747, 11.794], [3.277, 4.848, 14.266], [1.575, 9.553, 15.866], [1.67, 0.915, 8.506], [10.326, 1.927, 6.02], [8.086, 10.448, 8.136], [1.771, 4.322, 9.768], [0.407, 9.316, 12.886], [1.464, 8.777, 19.848], [4.528, 7.178, 15.155], [1.428, 4.571, 23.819], [1.437, 4.991, 18.424], [8.433, 6.016, 22.289], [6.737, 0.592, 12.614], [8.436, 1.138, 20.19], [1.462, 10.188, 18.364], [6.678, 3.842, 18.112], [10.146, 6.163, 18.288], [6.676, 2.18, 21.813], [10.108, 7.709, 19.62], [1.421, 2.128, 23.757], [8.644, 6.447, 13.764], [3.176, 3.424, 23.396], [4.884, 4.835, 16.391], [6.678, 3.43, 23.4], [8.351, 6.176, 20.133], [4.931, 9.822, 23.816], [3.161, 2.455, 19.685], [10.174, 7.423, 21.798], [4.846, 10.392, 18.478], [4.963, 3.475, 19.863], [1.503, 6.232, 20.136], [6.776, 2.387, 19.612], [3.177, 7.573, 19.647], [6.681, 10.15, 22.003], [8.434, 9.828, 23.814], [4.9, 4.952, 18.375], [3.181, 4.894, 22.004], [1.249, 3.498, 19.796], [6.763, 7.598, 19.757], [10.177, 10.15, 21.992], [4.861, 6.245, 20.117], [3.176, 2.173, 21.808], [8.354, 8.696, 19.597], [4.931, 0.765, 22.294], [10.181, 8.677, 23.382], [1.428, 0.762, 22.281], [10.169, 2.177, 21.802], [1.37, 0.921, 20.087], [3.071, 6.327, 18.088], [5.323, 9.736, 16.535], [8.429, 2.135, 23.765], [4.931, 6.013, 22.292], [6.662, 6.437, 18.113], [3.182, 8.676, 23.386], [6.691, 7.428, 21.807], [3.184, 7.422, 21.803], [3.183, 10.146, 21.995], [4.925, 4.574, 23.824], [6.556, 0.994, 18.118], [4.936, 1.026, 20.172], [1.43, 7.38, 23.752], [0.252, 3.795, 17.11], [10.137, 2.167, 19.708], [3.643, 8.826, 15.892], [8.44, 7.384, 23.764], [6.68, 4.901, 22.01], [3.134, 3.835, 18.206], [8.428, 0.769, 22.287], [1.43, 6.008, 22.285], [8.289, 5.163, 18.21], [4.924, 2.131, 23.77], [10.39, 8.972, 17.941], [4.936, 7.381, 23.762], [8.43, 4.579, 23.821], [10.179, 4.895, 22.0], [5.063, 8.766, 19.619], [6.686, 8.678, 23.392], [10.176, 3.424, 23.392], [1.432, 9.822, 23.807], [8.77, 2.171, 16.002], [10.171, 4.496, 14.166], [4.693, 1.25, 13.61], [7.232, 0.514, 16.158], [3.174, 1.03, 18.2], [9.771, 5.526, 11.98], [2.818, 1.886, 13.199], [6.86, 7.461, 14.416], [1.654, 3.624, 13.758], [3.175, 9.017, 17.937], [8.725, 3.538, 19.382], [10.104, 8.652, 15.918], [0.097, 1.305, 17.758], [7.406, 3.639, 14.735], [0.825, 1.965, 15.153], [0.908, 6.726, 12.394], [1.631, 0.189, 13.98], [6.229, 8.514, 12.77], [0.165, 6.753, 15.576], [6.115, 1.912, 14.941]]}, "structure_after_r2SCAN": {"cell_angstrom": [10.5, 10.5, 29.0], "elements": "Si O Si O O O O O O Si O O O O Si Si O Si O Si O O O O Si O Si Si O O Si O O Si Si Si O O O Si O Si O O O Si Si Si Si O O O O O O O O O O O Si Si O O Si O O Si O O O O O O O Hf Hf O O Hf O O O Hf O O Hf O Hf O O Hf O Hf O O Hf Hf O O Hf O O Hf O O O O Hf Hf Hf O O O O O Hf O Hf O O O O O O O O Hf Hf O O O Hf Hf Hf O O O O O O Hf Hf O O O In Tm O Tm O Tm Tm O O In O Tm O O Tm O O O", "tags": "00010100001101010001111001111001111101100101001000011001000111011110001111212111112121212121211111221211212122221112212222211211122122121222122211111111111111111111", "positions_angstrom": [[9.522, 5.212, 6.398], [1.116, 10.161, 7.609], [8.882, 2.516, 6.392], [0.665, 1.828, 9.423], [2.77, 6.05, 5.566], [7.826, 2.9, 12.784], [8.828, 3.955, 5.614], [6.67, 3.954, 8.964], [2.35, 8.626, 5.684], [1.227, 9.735, 6.019], [8.157, 8.862, 15.018], [3.667, 9.959, 14.06], [7.623, 1.512, 6.124], [2.452, 9.055, 11.731], [9.323, 7.994, 6.338], [3.266, 4.474, 9.14], [2.025, 3.406, 5.303], [4.542, 7.228, 8.849], [2.175, 1.933, 7.354], [3.433, 9.622, 10.558], [8.419, 1.206, 10.608], [9.458, 4.059, 9.929], [0.499, 3.37, 11.695], [5.944, 7.46, 8.03], [6.15, 8.318, 6.65], [4.648, 10.354, 11.418], [9.591, 5.556, 14.718], [9.942, 7.878, 9.49], [2.754, 0.198, 9.539], [8.635, 5.38, 7.766], [1.447, 2.0, 5.897], [8.391, 5.04, 15.713], [6.069, 2.252, 10.896], [10.249, 2.018, 15.986], [4.611, 5.249, 14.401], [0.498, 3.296, 10.114], [1.71, 0.561, 5.176], [4.176, 3.167, 9.455], [4.288, 8.408, 9.92], [3.375, 7.465, 6.134], [9.518, 6.581, 5.556], [7.399, 1.794, 11.759], [7.717, 8.217, 6.23], [4.182, 5.786, 9.532], [3.365, 7.484, 7.76], [2.111, 4.739, 6.28], [1.103, 8.015, 11.758], [8.258, 4.146, 8.741], [6.875, 0.624, 7.291], [3.033, 4.495, 7.575], [9.944, 7.774, 7.844], [6.889, 9.59, 10.262], [6.078, 5.214, 13.655], [5.924, 9.937, 6.743], [8.842, 2.826, 7.989], [9.496, 9.39, 9.944], [4.935, 7.755, 5.679], [0.576, 4.932, 6.778], [10.242, 9.147, 5.65], [0.952, 7.976, 10.107], [8.244, 10.322, 9.745], [5.709, 2.692, 9.386], [5.98, 1.523, 8.283], [9.151, 6.757, 10.298], [6.147, 9.655, 11.684], [3.339, 4.593, 13.722], [1.588, 9.346, 15.476], [1.67, 0.915, 8.506], [10.326, 1.927, 6.02], [8.086, 10.448, 8.136], [1.757, 4.282, 9.716], [0.291, 8.915, 12.887], [1.459, 8.372, 19.264], [4.476, 6.883, 14.701], [1.409, 4.147, 23.242], [1.442, 4.613, 17.902], [8.414, 5.592, 21.712], [6.82, 0.42, 12.538], [8.436, 0.714, 19.611], [1.435, 9.781, 17.763], [6.722, 3.408, 17.423], [10.139, 5.758, 17.852], [6.657, 1.757, 21.236], [10.094, 7.383, 19.043], [1.402, 1.704, 23.18], [8.732, 6.384, 13.55], [3.158, 3.0, 22.819], [5.041, 4.428, 15.739], [6.659, 3.007, 22.823], [8.281, 5.776, 19.602], [4.912, 9.398, 23.239], [3.15, 2.038, 19.09], [10.156, 6.999, 21.221], [4.844, 9.989, 17.949], [4.986, 3.066, 19.226], [1.554, 5.819, 19.575], [6.799, 1.973, 19.034], [3.177, 7.16, 19.081], [6.662, 9.726, 21.426], [8.415, 9.404, 23.237], [4.899, 4.541, 17.792], [3.162, 4.471, 21.427], [1.259, 3.098, 19.236], [6.721, 7.206, 19.201], [10.159, 9.726, 21.415], [4.841, 5.813, 19.541], [3.157, 1.75, 21.231], [8.312, 8.293, 19.031], [4.912, 0.341, 21.717], [10.162, 8.253, 22.805], [1.41, 0.338, 21.704], [10.151, 1.753, 21.225], [1.359, 0.526, 19.508], [3.108, 5.907, 17.506], [5.396, 9.271, 16.024], [8.41, 1.711, 23.188], [4.912, 5.589, 21.716], [6.618, 6.014, 17.583], [3.164, 8.252, 22.809], [6.672, 7.005, 21.23], [3.166, 6.998, 21.226], [3.164, 9.722, 21.418], [4.906, 4.15, 23.247], [6.538, 0.584, 17.591], [4.896, 0.626, 19.611], [1.412, 6.956, 23.174], [0.14, 3.454, 16.664], [10.133, 1.77, 19.162], [3.635, 8.547, 15.401], [8.422, 6.961, 23.187], [6.661, 4.477, 21.433], [3.127, 3.421, 17.594], [8.41, 0.345, 21.71], [1.411, 5.584, 21.708], [8.301, 4.78, 17.799], [4.905, 1.707, 23.193], [10.349, 8.608, 17.364], [4.917, 6.957, 23.185], [8.411, 4.155, 23.244], [10.161, 4.471, 21.423], [5.039, 8.368, 19.1], [6.667, 8.254, 22.815], [10.158, 3.001, 22.815], [1.413, 9.398, 23.23], [8.659, 1.873, 15.609], [10.209, 4.353, 13.88], [4.554, 1.208, 13.308], [7.181, 0.197, 15.604], [3.186, 0.628, 17.609], [9.758, 5.382, 11.854], [2.69, 1.705, 12.763], [6.855, 7.271, 14.161], [1.613, 3.422, 13.51], [3.189, 8.614, 17.409], [8.662, 3.128, 18.932], [10.156, 8.422, 15.222], [0.055, 0.934, 17.229], [7.024, 3.496, 14.806], [0.721, 1.686, 14.713], [1.042, 6.479, 12.193], [1.62, 0.003, 13.599], [6.144, 8.359, 12.566], [0.227, 6.488, 15.335], [5.877, 1.678, 14.728]]}, "notes_on_the_results": {"known_limit": "Where our DFT code holds a lanthanide's 4f shell in the core, it uses pslibrary's PAW files with an added f projector. That projector was set by agreement with VASP, so a repeat in VASP isn't wholly independent. "}, "run_times": ["melt and quench of 2 cells with the learned potential PET-MAD, 64 runs (164 atoms): 2,062 to 6,628 s each on 4 vCPUs (AMD EPYC, Intel Xeon).", "r²SCAN relaxation in our DFT code, 128 runs (164 atoms): 166 to 1,168 s each on 16 vCPUs (AMD EPYC, Intel Xeon).", "HSE06 single point in our DFT code, 4 runs (164 atoms): 522 to 1,091 s each on 16 vCPUs (AMD EPYC, Intel Xeon)."]}